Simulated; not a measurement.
{"formula": "MoSiP3O11", "space_group": "R-3c", "property": "lattice thermal conductivity", "of": {"temperature_K": 600}, "method": {"name": "the phonons' Boltzmann equation with three-phonon, four-phonon and isotope scattering but none by spins, and wave-like tunnelling between branches, on forces from r²SCAN+U", "program": "The DFT code, phono3py 4.13 and FourPhonon 1.3, with our own scripts for the force constants", "known_error": "In our test of r²SCAN near 300 K on 44 crystals that are bonded in three dimensions, it lay typically 13% above single crystals' measured values and 50% above polycrystals', and one in ten was off by a factor of 2. None of those was a metal or a magnet, or held hydrogen."}, "notes": ["The conductivity is a mean over directions, for the perfect lattice as it is at 0 K, whether or not that survives to this temperature.", "The force constants were fitted to the forces in 24 randomly displaced supercells, with Born charges found by perturbation theory with PBEsol+U, on the crystal as relaxed in that, with a U of 4.38 eV on Mo.", "The forces are those of the antiferromagnetic state that was calculated, at 0 K. Heat that the spins carry is left out, and so is their scattering of phonons. That scattering would lower the lattice's part, above all where the spins are disordered. In our test at 300 K, MnF₂, MnO and MnTe, and NiO and Fe₂O₃ with a U, came out at 0.7 to 1.4 times their measured conductivities, but Cr₂O₃ at 3.4 times.", "The strongest bonds set the cubic forces' share, which says little of a loosely held atom.", "The carriers' medians are weighted by the heat that each mode carries, and that of the free path needn't be the product of the other two. These medians follow whichever modes still carry the heat, so more scattering can raise them.", "Branches are counted from the lowest at each wavevector.", "The phonons' mesh has 75 wavevectors, and a listed mode's share of the heat is that of all its equivalent wavevectors together. The modes nearest Γ also stand for the longer waves that the mesh misses, so their shares, and those of the lowest frequencies, depend on the mesh. The four-phonon rates are sampled at random, so the lifetime and share of a mode that is scattered mostly that way can be far off.", "Tunnelling between branches is in the conductivity, and is left out of the shares of the heat and of the medians.", "The grains' walls are taken to scatter every phonon. The values by axis within one grain have the bulk crystal's tunnelling.", "An element's sites are numbered in the order in which the structure lists them.", "The heat capacity and the diffusivity too are the vibrations' alone.", "Wavevectors q are in the reciprocal axes of the conventional cell.", "The remaining notes are on the crystal's structure and ground state.", "The gap in r²SCAN+U may be too narrow, but a U on Mo or W can also open a gap in a crystal that is really a metal.", "r²SCAN+U can choose the wrong magnetic order, or give one to a crystal that really has none."], "caution": "The crystal's structure or ground state is in some doubt; see the notes after the results.", "values": {"conductivity_W_per_m_K": 2.3, "conductivity_by_axis_W_per_m_K": {"a": 2.2, "b": 2.2, "c": 2.4}, "isotopically_pure_conductivity_W_per_m_K": 2.3, "conductivity_in_100_nm_grains_W_per_m_K": 1.9, "conductivity_by_axis_within_one_100_nm_grain_W_per_m_K": {"a": 1.8, "b": 1.8, "c": 2.1}, "frequency_below_which_heat_is_carried_in_100_nm_grains_cm-1": {"50%": 54, "90%": 278}, "percent_of_heat_by_the_lowest_three_branches_in_100_nm_grains": 53, "lattice_thermal_diffusivity_mm2_per_s": 0.84, "isochoric_heat_capacity_MJ_per_m3_K": 2.68, "heat_carriers": {"median_free_path_nm": 26, "median_speed_km_per_s": 3.1, "median_lifetime_ps": 6.6, "percent_of_heat_capacity_that_carries_half_the_heat": 0.36}, "frequency_below_which_heat_is_carried_cm-1": {"50%": 48, "90%": 197}, "percent_of_heat_by_frequency_cm-1": {"0 to 50": 51, "50 to 100": 28, "100 to 150": 8, "150 to 200": 3, "200 to 250": 1, "250 to 300": 2, "300 to 350": 1, "350 to 400": 1, "400 to 450": 1, "over 450": 5}, "percent_of_heat_by_branch": {"1": 22, "2": 27, "3": 10, "4": 4, "5": 11, "6": 1, "7 to 192": 24}, "modes_that_carry_the_most_heat": [{"branch": 2, "at": "q = (1/5, 0, 0)", "equivalent_wavevectors": 6, "frequency_cm-1": 30, "speed_km_per_s": 3.3, "lifetime_ps": 24, "percent_of_heat": 13.0}, {"branch": 3, "at": "q = (1/5, 0, 0)", "equivalent_wavevectors": 6, "frequency_cm-1": 44, "speed_km_per_s": 4.6, "lifetime_ps": 6.9, "percent_of_heat": 7.2}, {"branch": 1, "at": "q = (1/5, 0, 0)", "equivalent_wavevectors": 6, "frequency_cm-1": 28, "speed_km_per_s": 3.3, "lifetime_ps": 13, "percent_of_heat": 7.1}, {"branch": 5, "at": "q = (0, 0, 1)", "equivalent_wavevectors": 2, "frequency_cm-1": 55, "speed_km_per_s": 6.0, "lifetime_ps": 10, "percent_of_heat": 6.6}, {"branch": 2, "at": "q = (0, 1/5, 1)", "equivalent_wavevectors": 6, "frequency_cm-1": 42, "speed_km_per_s": 3.3, "lifetime_ps": 11, "percent_of_heat": 5.1}, {"branch": 1, "at": "q = (0, 1/5, 1)", "equivalent_wavevectors": 6, "frequency_cm-1": 37, "speed_km_per_s": 3.1, "lifetime_ps": 11, "percent_of_heat": 4.6}, {"branch": 1, "at": "q = (1/5, 0, 1)", "equivalent_wavevectors": 6, "frequency_cm-1": 39, "speed_km_per_s": 3.3, "lifetime_ps": 9.0, "percent_of_heat": 4.2}, {"branch": 2, "at": "q = (1/5, 0, 1)", "equivalent_wavevectors": 6, "frequency_cm-1": 41, "speed_km_per_s": 3.0, "lifetime_ps": 9.1, "percent_of_heat": 3.7}], "heat_capacity_weighted_anharmonic_linewidth_percent_of_frequency": 3.4, "cubic_forces_at_classical_thermal_displacements_percent_of_harmonic": 19, "four_phonon_percent_of_heat_carrying_phonons_scattering": 29, "tunnelling_percent_of_conductivity": 35}, "structure": {"cell": {"a": 8.463, "c": 40.173}, "sites": [["Mo", "12c", 0, 0, 0.1593], ["Si", "12c", 0, 0, 0.0395], ["P", "36f", 0.0044, 0.3007, 0.214], ["O", "6b", 0, 0, 0], ["O", "18e", 0.218, 0, 0.25], ["O", "36f", 0.0438, 0.1983, 0.553], ["O", "36f", 0.0736, 0.2228, 0.8728], ["O", "36f", 0.0945, 0.2329, 0.1905]], "relaxed_in": "r²SCAN+U (U = 2.7 eV on Mo)", "starting_structure": "a measured one from the Crystallography Open Database"}, "ground_state": {"method": "r²SCAN+U", "program": "dft", "energy_above_hull_meV_per_atom": 0, "magnetic_order": "antiferromagnetic", "kind_of_order_is_decided_in_this_method": false}, "notes_on_the_results": {"notes": ["The conductivity would be 34% higher without four-phonon scattering, and unchanged in the relaxation-time approximation.", "Our own correction for the longest sound waves, which phono3py's mesh samples poorly, gives 15% of the conductivity.", "Tunnelling isn't calculated again for the mean values without four-phonon scattering, with one isotope of each element and in grains, but is held at 0.79 W/(m K).", "By the fitted force constants, the lowest optical mode at Γ is 53 cm⁻¹, moving the atoms mostly perpendicular to c, with 51% of its kinetic energy on O (20% on O5 and 17% on O4), 30% on Mo and 18% on P; and the lowest mode of the waves that double the cell, at q = (0, 0, 3/2), is 33 cm⁻¹, moving the atoms mostly perpendicular to c, with 49% of its kinetic energy on O (18% on O5 and 14% on O4), 24% on Mo and 22% on P. Under 40 cm⁻¹ the fit can be off by tens of cm⁻¹, and can hide a weak instability.", "A separate calculation of its harmonic spectrum, by frozen waves, found no imaginary mode at its own wavevectors.", "The remaining notes are on the crystal's structure and ground state.", "The magnetic order is undecided, since the lowest states are too close to rank with confidence.", "The gap depends on the order: in r²SCAN+U and on the same k-points, another state, with a net moment of 1.5 μB per formula unit, has a gap that is 0.11 eV narrower."]}, "run_times": {"this_property": ["Drawing of randomly displaced supercells: 6 s on 4 vCPUs (AMD EPYC).", "r²SCAN+U single point, 28 runs (spin-polarised): from 38 s (256 atoms, 1 k-point) to 6.9 min (320 atoms, 4 k-points) on 16 vCPUs (AMD EPYC), summing to 40 min.", "PBEsol+U single point, 2 runs (64 atoms, spin-polarised): 17 s (16 k-points) and 55 s (49 k-points) on 16 vCPUs (AMD EPYC).", "PBEsol+U relaxation (64 atoms, 16 k-points, spin-polarised, 7 steps): 62 s on 16 vCPUs (AMD EPYC).", "PBEsol+U single point with band energies, 2 runs (64 atoms, 49 k-points, spin-polarised): 47 s (bands at 9 k-points) and 87 s (bands at 21 k-points) on 16 vCPUs (AMD EPYC).", "PBEsol+U DFPT permittivity and Born charges with their ground state (64 atoms, 16 k-points, spin-polarised): 14 min on 16 vCPUs (AMD EPYC).", "phono3py and FourPhonon, phonon Boltzmann transport with three-phonon scattering and randomly sampled four-phonon processes, after a fit of force constants to given forces (64 atoms, 75 three-phonon q-points): 10 min on 16 vCPUs (Intel Xeon).", "Together these used 18 vCPU-hours."]}}